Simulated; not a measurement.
{"formula": "CuGaTe2", "space_group": "I-42d", "property": "relaxed structure and formation energy", "method": {"name": "r²SCAN+rVV10", "program": "dft", "known_error": "On compounds with a large volume per atom in our tests, it missed measured formation enthalpies by 0.06 eV per atom and volumes by 1.7% on average. Its competing phases and elements may have used one too. Put on one zero, their energies agreed within 0.13 meV per atom in nine of ten, but about one magnetic run in fifty ended in another state."}, "notes": ["A learned potential took the relaxation's first steps, and DFT finished it. No distortion of lower symmetry was looked for, except any that an order of spins or orbitals brings, so the crystal may be unstable against one.", "The values with spin–orbit coupling rest on a further run, with no atom moved. All the others leave it out.", "The hull is built from a list of measured and predicted phases of these elements, in the same method. Most of those were relaxed by a learned potential and then loosely by DFT, which in a few left the potential's cell as it was.", "In our tests the cohesive energies of 22 transition metals missed by 0.4 eV per atom on average, and a compound carries its elements' errors in proportion.", "The formation energy is relative to fcc Cu, α-Ga and trigonal Te.", "r²SCAN+rVV10 puts Cu's and Ag's filled d levels too high, so such a compound's gap is typically 0.6 to 1.1 eV too narrow, and can close.", "With spin–orbit coupling a gap in r²SCAN+rVV10 is usually too narrow, so it needn't be nearer the real one than the gap without."], "structure": {"cell": {"a": 5.998, "c": 11.964}, "sites": [["Cu", "4a", 0, 0, 0], ["Ga", "4b", 0, 0, 0.5], ["Te", "8d", 0.2383, 0.25, 0.125]], "relaxed_in": "r²SCAN+rVV10", "before_relaxation": {"source": "a calculated one from the Materials Project", "space_group": "I-42d", "cell": {"a": 6.025, "c": 12.025}, "sites": [["Cu", "4a", 0, 0, 0], ["Ga", "4b", 0, 0, 0.5], ["Te", "8d", 0.2386, 0.25, 0.125]]}}, "values": {"formation_energy_eV_per_atom": -0.32, "energy_above_hull_meV_per_atom": 0, "cohesive_energy_eV_per_atom": 3.36, "band_gap_eV": 0.79, "gap_is_direct": true, "least_direct_gap_eV": 0.79, "density_g_per_cm3": 6.0, "volume_Å3_per_atom": 26.9, "magnetic_order": "none", "formation_energy_with_spin_orbit_eV_per_atom": -0.311, "band_gap_with_spin_orbit_eV": 0.6, "least_direct_gap_with_spin_orbit_eV": 0.6, "dimensions_of_bonding": 3, "is_polar": false, "nearest_neighbours_Å": {"Cu–Te": 2.55, "Ga–Te": 2.64}, "neighbours": {"Cu": "4 Te at 2.55 Å [CuTe₄ tetrahedron]", "Ga": "4 Te at 2.64 Å [GaTe₄ tetrahedron]", "Te": "2 Cu at 2.55 Å and 2 Ga at 2.64 Å"}, "lowest_mixture_of_other_formulas": [{"formula": "CuGa5Te8", "space_group": "C2", "share_of_atoms": 0.5, "formation_energy_eV_per_atom": -0.369, "structure_is_by_analogy": true}, {"formula": "Cu2GaTe3", "space_group": "Cc", "share_of_atoms": 0.429, "formation_energy_eV_per_atom": -0.239, "structure_is_from": "Alexandria"}, {"formula": "Cu", "share_of_atoms": 0.071}], "energy_above_that_mixture_meV_per_atom": -33}, "measured": ["Measured at an unlisted temperature: a = 5.994 Å and c = 11.910 Å (Hahn et al., Zeitschrift für anorganische und allgemeine Chemie 271, 153, 1953; COD 1542204). The relaxed volume is 0.6% larger. Only the cell is compared, since that entry's coordinates are uncertain.", "The measured band gap is 1.24 eV, at about 300 K, taken here to be of the form with space group I-42d (quoted by Woods-Robinson et al., arXiv:1910.08153, 2019).", "The measured hole mass is 0.65 mₑ, a density-of-states mass, at room temperature, from Seebeck and Hall measurements, on doped samples (Shen et al., 2016).", "The measured longitudinal speed of sound is about 3.98 km/s, by ultrasonic pulses (Shen et al., 2016).", "The measured transverse speed of sound is 2.12 km/s, by ultrasonic pulses (Shen et al., 2016).", "The measured Debye temperature is 229 K, from the speeds of sound (quoted by Nomura et al., ACS Applied Materials & Interfaces, 2018).", "The measured thermal conductivity of the lattice is about 8 W/(m K), at room temperature, by laser flash (Shen et al., 2016).", "The measured hole mobility is 90 cm²/(V s), at room temperature, by the Hall effect (from the paper “The Effect of Structural Vacancies on the Thermoelectric Properties of (Cu₂Te)1-x(Ga₂Te₃)x”).", "A measured gap includes the effects of vibrations and of spin–orbit coupling, which usually narrow it, and an optical one is lower again by the exciton's binding. Where the gap is indirect, a value that isn't said to be direct or indirect may be the lowest direct gap.", "Measured: band gap 1.23 eV (chalcopyrite).", "Measured: band gap 1.24 eV (chalcopyrite, direct).", "Measured: cohesive energy 3.239 eV per atom (heat of atomization).", "Measured: density 5.99 g/cm³ (chalcopyrite).", "Measured: formation enthalpy -168.2 kJ/mol."], "notes_on_the_results": {"notes": ["Through its 4 Te, Cu shares corners with 4 Cu (Cu–Te–Cu 112°) and 8 Ga. Through its 4 Te, Ga shares corners with 8 Cu and 4 Ga (Ga–Te–Ga 107°).", "Learned potentials relaxed some other structures of this formula and put them higher, and DFT didn't calculate them, so one may still be lower. The nearest are in space groups R3m and R-3m, and are estimated to lie about 55 and 210 meV per atom higher.", "The relaxed crystal is itself among the listed phases, one from the Materials Project, and the Materials Project or the COD lists a sample in its space group.", "No moments survive from a start with parallel spins.", "The band gap is direct, at Γ."]}, "run_times": {"relaxation_and_ground_state": ["r²SCAN+rVV10 single point, 4 runs (8 atoms): from 6 s (75 k-points) to 12 s (75 k-points, spin-polarised) on 4 vCPUs (AMD EPYC), summing to 37 s.", "r²SCAN+rVV10 relaxation (8 atoms, 5×5×5 k-mesh, 5 steps): 11 s on 4 vCPUs (AMD EPYC).", "r²SCAN+rVV10 single point with band energies, 2 runs (8 atoms, 147 k-points): 7 s (bands at 3 k-points) and 17 s (bands at 70 k-points) on 4 vCPUs (AMD EPYC).", "r²SCAN+rVV10+SOC single point with band energies, 2 runs (8 atoms, 75 k-points): 14 s (bands at 8 k-points) and 35 s (with a search for the band edges over many further k-points) on 16 vCPUs (Intel Xeon).", "Together these used 18 vCPU-minutes."]}}